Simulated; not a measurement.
{"material": "MgS/In₀.₇₅Al₀.₂₅P on Ge(110)", "family": "junctions between semiconductors of different families", "design": {"substrate": "Ge", "face": "110", "first": "MgS", "second": "In0.75Al0.25P"}, "junction": "MgS/In₀.₇₅Al₀.₂₅P on Ge(110)", "substrate": "Ge", "face": "110", "method": "VASP. Each layer is strained to the substrate's lattice and relaxed in r²SCAN+rVV10. Its band edges are HSE06's, plus the shift that spin–orbit coupling gives the valence edge in r²SCAN. A superlattice of the two, relaxed in r²SCAN, lines them up. An alloy's conduction edge is the centre of its lowest unfolded valley. Its valence edge comes from the centre of its cell's three top levels, split again by the standard three-band formula, with its parents' calculated splitting under this strain and the cell's own strength of spin–orbit coupling.", "check_against_measurements": {"summary": "Against 14 measured junctions between families, the barrier for holes missed by 0.38 eV on average and by up to 0.75. Ten have germanium or its tin alloy as one side, six of them from one laboratory, and all ten steps came out too large in size. Only two join a III–V to a II–VI, and both came out about 0.2 eV too small. The other two, with silicon and copper chloride, came out 0.6 eV too small, and silicon-rich layers were left out of these rules after that was seen. Ten were measured on (001), where the offset depends on the interface's make-up, and all were calculated on (110). Barriers for electrons missed by 0.34 on average, their changes were no better than predicting none, and the gaps weren't scored.", "properties": {"barrier for holes": {"bar": "missed, with values 0.38 eV off on average against a bar of 0.34, though its error in a change is 0.17 where predicting no change has 0.49", "least_change_taken_as_resolved": "0.65 eV"}}, "failed": {"barrier for electrons": "an error in a change of 0.34 eV, against a bar of 0.17 and 0.33 for predicting no change"}}, "limits": "The atoms are at rest and the interfaces abrupt. Each layer is taken as coherent and uniform, whether or not it could be grown so. This method's gaps are mostly too small, by up to about 0.3 eV in cubic III–V compounds, 0.5 in cubic II–VI ones and 0.9 in ZnO, so it can close a narrow gap that is really open. Real interfaces between families mix and dope each other, which is left out. Against the centre of the top levels in cells of 256 atoms, in r²SCAN without spin–orbit coupling, an alloy's valence edge was mostly within 0.04 eV, but up to 0.12 too low in alloys of very unlike anions, whose highest, partly localised level lay up to 0.18 above it. The small cell also mixes the valleys, so the conduction edge can lie 0.3 eV above the cell's lowest level, and is then uncertain by about 0.1.", "definition": "A barrier is the step in energy that a carrier meets in passing from the first layer into the second, as the mean of the superlattice's two interfaces. For electrons it is the second layer's conduction edge less the first's, and for holes the first layer's valence edge less the second's.", "barriers_eV": {"HSE06": {"electrons": -0.438, "holes": -2.187}, "HSE06 with spin–orbit coupling": {"electrons": -0.438, "holes": -2.174}}, "alignment_as_calculated": "of type I, with both carriers in the second layer, though its smaller barrier is near enough to zero for the method's error to change the type", "first_layer": {"material": "MgS", "cell": "four atoms", "unstrained_a_by_Vegards_law_A": 5.647, "mean_strain_in_plane_percent": 0.05, "strain_along_growth_axis_percent": -0.14, "mean_tensile_stress_in_plane_GPa": -0.1, "mean_bond_lengths_A": {"Mg–S": 2.445}, "band_gap_eV": {"HSE06": 4.556, "HSE06 with spin–orbit coupling": 4.534}, "HSE06_valleys_above_conduction_edge_eV": {"Γ": [0.0], "X": [0.29, 0.29, 0.29], "Δ": [0.49, 0.49, 0.49], "L": [1.71, 1.71, 1.72, 1.72]}, "r2SCAN_splitting_of_top_two_valence_bands_eV": 0.008, "structure_before_relaxing": {"cell_A": [[3.995, 0.0, 0.0], [0.0, 5.65, 0.0], [0.0, 0.0, 3.992]], "symbols": ["Mg", "S", "Mg", "S"], "positions_A": [[0.0, 0.0, 0.998], [0.0, 1.412, 2.994], [1.998, 2.825, 2.994], [1.998, 4.238, 0.998]]}, "structure_after_relaxing": {"cell_A": [[3.995, 0.0, 0.0], [0.0, 5.65, 0.0], [0.0, 0.0, 3.988]], "symbols": ["Mg", "S", "Mg", "S"], "positions_A": [[-0.0, -0.001, 0.997], [0.0, 1.413, 2.991], [1.998, 2.824, 2.991], [1.998, 4.238, 0.997]]}}, "second_layer": {"material": "In0.75Al0.25P", "cell": "one special quasirandom structure of 32 atoms", "unstrained_a_by_Vegards_law_A": 5.78, "mean_strain_in_plane_percent": -2.25, "strain_along_growth_axis_percent": 1.51, "mean_tensile_stress_in_plane_GPa": -3.2, "mean_bond_lengths_A": {"Al–P": 2.367, "In–P": 2.519}, "band_gap_eV": {"HSE06": 1.931, "HSE06 with spin–orbit coupling": 1.922}, "HSE06_valleys_above_conduction_edge_eV": {"X": [0.28, 0.3, 0.0], "Γ": [0.08], "Δ": [0.37, 0.37, 0.08], "L": [0.68, 0.69, 0.33, 0.32]}, "splitting_of_top_two_valence_bands_from_its_parents_under_this_strain_eV": 0.077, "small_cells_own_highest_level_above_the_valence_edge_eV": 0.025, "structure_before_relaxing": {"cell_A": [[7.99, 0.0, 0.0], [0.0, 11.3, 0.0], [0.0, 0.0, 8.286]], "symbols": ["In", "P", "In", "P", "In", "P", "In", "P", "In", "P", "In", "P", "Al", "P", "Al", "P", "In", "P", "In", "P", "Al", "P", "In", "P", "In", "P", "In", "P", "Al", "P", "In", "P"], "positions_A": [[0.0, 0.0, 1.036], [0.0, 1.412, 3.107], [1.998, 2.825, 3.107], [1.998, 4.238, 1.036], [0.0, 0.0, 5.179], [0.0, 1.412, 7.251], [1.998, 2.825, 7.251], [1.998, 4.238, 5.179], [0.0, 5.65, 1.036], [0.0, 7.062, 3.107], [1.998, 8.475, 3.107], [1.998, 9.888, 1.036], [0.0, 5.65, 5.179], [0.0, 7.062, 7.251], [1.998, 8.475, 7.251], [1.998, 9.888, 5.179], [3.995, 0.0, 1.036], [3.995, 1.412, 3.107], [5.993, 2.825, 3.107], [5.993, 4.238, 1.036], [3.995, 0.0, 5.179], [3.995, 1.412, 7.251], [5.993, 2.825, 7.251], [5.993, 4.238, 5.179], [3.995, 5.65, 1.036], [3.995, 7.062, 3.107], [5.993, 8.475, 3.107], [5.993, 9.888, 1.036], [3.995, 5.65, 5.179], [3.995, 7.062, 7.251], [5.993, 8.475, 7.251], [5.993, 9.888, 5.179]]}, "structure_after_relaxing": {"cell_A": [[7.99, 0.0, 0.0], [0.0, 11.3, 0.0], [0.0, 0.0, 8.298]], "symbols": ["In", "P", "In", "P", "In", "P", "In", "P", "In", "P", "In", "P", "Al", "P", "Al", "P", "In", "P", "In", "P", "Al", "P", "In", "P", "In", "P", "In", "P", "Al", "P", "In", "P"], "positions_A": [[0.025, -0.018, 1.02], [0.008, 1.391, 3.117], [2.019, 2.87, 3.169], [2.008, 4.195, 1.038], [0.024, -0.005, 5.203], [-0.001, 1.421, 7.256], [2.021, 2.876, 7.204], [1.997, 4.399, 5.186], [0.016, 5.706, 1.015], [0.002, 6.981, 3.221], [2.014, 8.478, 3.163], [2.001, 9.718, 0.932], [0.015, 5.697, 5.2], [0.097, 7.068, 7.141], [2.014, 8.455, 7.209], [2.098, 9.866, 5.295], [3.972, -0.008, 1.021], [3.981, 1.3, 3.226], [5.967, 2.87, 3.173], [5.983, 4.222, 1.035], [3.974, -0.01, 5.204], [3.995, 1.329, 7.147], [5.968, 2.881, 7.209], [5.992, 4.425, 5.201], [3.981, 5.708, 1.015], [3.993, 6.952, 3.215], [5.977, 8.468, 3.168], [5.992, 9.809, 1.039], [3.98, 5.689, 5.201], [3.897, 7.04, 7.15], [5.978, 8.464, 7.207], [5.895, 9.961, 5.188]]}}, "superlattice_before_relaxing": {"cell_A": [[7.99, 0.0, 0.0], [0.0, 11.3, 0.0], [0.0, 0.0, 32.546]], "symbols": ["Mg", "S", "Mg", "S", "Mg", "S", "Mg", "S", "Mg", "S", "Mg", "S", "Mg", "S", "Mg", "S", "Mg", "S", "Mg", "S", "Mg", "S", "Mg", "S", "Mg", "S", "Mg", "S", "Mg", "S", "Mg", "S", "Mg", "S", "Mg", "S", "Mg", "S", "Mg", "S", "Mg", "S", "Mg", "S", "Mg", "S", "Mg", "S", "Mg", "S", "Mg", "S", "Mg", "S", "Mg", "S", "Mg", "S", "Mg", "S", "Mg", "S", "Mg", "S", "In", "P", "In", "P", "In", "P", "In", "P", "In", "P", "In", "P", "Al", "P", "Al", "P", "In", "P", "In", "P", "Al", "P", "In", "P", "In", "P", "In", "P", "Al", "P", "In", "P", "In", "P", "In", "P", "In", "P", "In", "P", "In", "P", "In", "P", "Al", "P", "Al", "P", "In", "P", "In", "P", "Al", "P", "In", "P", "In", "P", "In", "P", "Al", "P", "In", "P"], "positions_A": [[7.99, 11.299, 0.997], [7.99, 1.413, 2.991], [1.998, 2.824, 2.991], [1.998, 4.238, 0.997], [7.99, 11.299, 4.984], [7.99, 1.413, 6.978], [1.998, 2.824, 6.978], [1.998, 4.238, 4.984], [7.99, 11.299, 8.972], [7.99, 1.413, 10.966], [1.998, 2.824, 10.966], [1.998, 4.238, 8.972], [7.99, 11.299, 12.96], [7.99, 1.413, 14.953], [1.998, 2.824, 14.953], [1.998, 4.238, 12.96], [7.99, 5.649, 0.997], [7.99, 7.063, 2.991], [1.998, 8.474, 2.991], [1.998, 9.888, 0.997], [7.99, 5.649, 4.984], [7.99, 7.063, 6.978], [1.998, 8.474, 6.978], [1.998, 9.888, 4.984], [7.99, 5.649, 8.972], [7.99, 7.063, 10.966], [1.998, 8.474, 10.966], [1.998, 9.888, 8.972], [7.99, 5.649, 12.96], [7.99, 7.063, 14.953], [1.998, 8.474, 14.953], [1.998, 9.888, 12.96], [3.995, 11.299, 0.997], [3.995, 1.413, 2.991], [5.993, 2.824, 2.991], [5.993, 4.238, 0.997], [3.995, 11.299, 4.984], [3.995, 1.413, 6.978], [5.993, 2.824, 6.978], [5.993, 4.238, 4.984], [3.995, 11.299, 8.972], [3.995, 1.413, 10.966], [5.993, 2.824, 10.966], [5.993, 4.238, 8.972], [3.995, 11.299, 12.96], [3.995, 1.413, 14.953], [5.993, 2.824, 14.953], [5.993, 4.238, 12.96], [3.995, 5.649, 0.997], [3.995, 7.063, 2.991], [5.993, 8.474, 2.991], [5.993, 9.888, 0.997], [3.995, 5.649, 4.984], [3.995, 7.063, 6.978], [5.993, 8.474, 6.978], [5.993, 9.888, 4.984], [3.995, 5.649, 8.972], [3.995, 7.063, 10.966], [5.993, 8.474, 10.966], [5.993, 9.888, 8.972], [3.995, 5.649, 12.96], [3.995, 7.063, 14.953], [5.993, 8.474, 14.953], [5.993, 9.888, 12.96], [0.025, 11.282, 16.971], [0.008, 1.391, 19.068], [2.019, 2.87, 19.12], [2.008, 4.195, 16.988], [0.024, 11.295, 21.153], [7.989, 1.421, 23.206], [2.021, 2.876, 23.154], [1.997, 4.399, 21.136], [0.016, 5.706, 16.965], [0.002, 6.981, 19.171], [2.014, 8.478, 19.114], [2.001, 9.718, 16.883], [0.015, 5.697, 21.15], [0.097, 7.068, 23.091], [2.014, 8.455, 23.16], [2.098, 9.866, 21.246], [3.972, 11.292, 16.971], [3.981, 1.3, 19.176], [5.967, 2.87, 19.123], [5.983, 4.222, 16.985], [3.974, 11.29, 21.154], [3.995, 1.329, 23.097], [5.968, 2.881, 23.159], [5.992, 4.425, 21.151], [3.981, 5.708, 16.966], [3.993, 6.952, 19.165], [5.977, 8.468, 19.118], [5.992, 9.809, 16.99], [3.98, 5.689, 21.151], [3.897, 7.04, 23.101], [5.978, 8.464, 23.158], [5.895, 9.961, 21.138], [0.025, 11.282, 25.269], [0.008, 1.391, 27.366], [2.019, 2.87, 27.418], [2.008, 4.195, 25.286], [0.024, 11.295, 29.451], [7.989, 1.421, 31.504], [2.021, 2.876, 31.452], [1.997, 4.399, 29.434], [0.016, 5.706, 25.263], [0.002, 6.981, 27.469], [2.014, 8.478, 27.412], [2.001, 9.718, 25.181], [0.015, 5.697, 29.448], [0.097, 7.068, 31.389], [2.014, 8.455, 31.458], [2.098, 9.866, 29.544], [3.972, 11.292, 25.269], [3.981, 1.3, 27.474], [5.967, 2.87, 27.421], [5.983, 4.222, 25.283], [3.974, 11.29, 29.452], [3.995, 1.329, 31.395], [5.968, 2.881, 31.457], [5.992, 4.425, 29.449], [3.981, 5.708, 25.264], [3.993, 6.952, 27.463], [5.977, 8.468, 27.416], [5.992, 9.809, 25.288], [3.98, 5.689, 29.449], [3.897, 7.04, 31.399], [5.978, 8.464, 31.456], [5.895, 9.961, 29.436]]}, "superlattice_after_relaxing": {"cell_A": [[7.99, 0.0, 0.0], [0.0, 11.3, 0.0], [0.0, 0.0, 32.546]], "symbols": ["Mg", "S", "Mg", "S", "Mg", "S", "Mg", "S", "Mg", "S", "Mg", "S", "Mg", "S", "Mg", "S", "Mg", "S", "Mg", "S", "Mg", "S", "Mg", "S", "Mg", "S", "Mg", "S", "Mg", "S", "Mg", "S", "Mg", "S", "Mg", "S", "Mg", "S", "Mg", "S", "Mg", "S", "Mg", "S", "Mg", "S", "Mg", "S", "Mg", "S", "Mg", "S", "Mg", "S", "Mg", "S", "Mg", "S", "Mg", "S", "Mg", "S", "Mg", "S", "In", "P", "In", "P", "In", "P", "In", "P", "In", "P", "In", "P", "Al", "P", "Al", "P", "In", "P", "In", "P", "Al", "P", "In", "P", "In", "P", "In", "P", "Al", "P", "In", "P", "In", "P", "In", "P", "In", "P", "In", "P", "In", "P", "In", "P", "Al", "P", "Al", "P", "In", "P", "In", "P", "Al", "P", "In", "P", "In", "P", "In", "P", "Al", "P", "In", "P"], "positions_A": [[8.0, 11.205, 1.009], [7.996, 1.311, 3.003], [1.998, 2.719, 2.987], [2.005, 4.221, 1.063], [7.991, 11.207, 4.989], [7.992, 1.327, 6.966], [1.999, 2.733, 6.954], [1.999, 4.146, 4.966], [7.991, 11.203, 8.947], [7.991, 1.324, 10.932], [1.998, 2.729, 10.916], [1.998, 4.152, 8.937], [7.991, 11.19, 12.908], [7.99, 1.34, 14.875], [1.997, 2.745, 14.878], [1.998, 4.154, 12.891], [8.008, 5.649, 0.946], [7.991, 6.991, 2.989], [1.998, 8.374, 2.94], [2.003, 9.732, 0.863], [7.99, 5.552, 4.962], [7.991, 6.973, 6.95], [1.999, 8.384, 6.927], [1.999, 9.802, 4.925], [7.991, 5.56, 8.945], [7.991, 6.97, 10.942], [1.998, 8.377, 10.917], [1.998, 9.794, 8.925], [7.99, 5.55, 12.936], [7.99, 7.003, 14.916], [1.994, 8.419, 14.917], [1.998, 9.797, 12.902], [3.989, 11.224, 0.935], [3.99, 1.309, 2.953], [5.994, 2.72, 2.956], [5.988, 4.252, 1.039], [3.995, 11.212, 4.959], [3.994, 1.323, 6.952], [5.992, 2.732, 6.947], [5.993, 4.139, 4.949], [3.994, 11.207, 8.945], [3.994, 1.319, 10.943], [5.992, 2.73, 10.919], [5.992, 4.151, 8.933], [3.994, 11.195, 12.934], [3.993, 1.338, 14.919], [5.992, 2.746, 14.893], [5.992, 4.152, 12.9], [3.982, 5.645, 0.986], [3.996, 6.999, 3.011], [5.995, 8.38, 3.008], [5.989, 9.818, 1.036], [3.997, 5.55, 4.972], [3.995, 6.974, 6.955], [5.992, 8.379, 6.956], [5.992, 9.809, 4.98], [3.995, 5.559, 8.945], [3.995, 6.971, 10.937], [5.992, 8.374, 10.917], [5.992, 9.799, 8.939], [3.994, 5.549, 12.925], [3.993, 7.015, 14.89], [5.994, 8.413, 14.887], [5.992, 9.802, 12.888], [-0.003, 11.317, 17.082], [0.001, 1.52, 19.099], [2.019, 3.001, 19.107], [2.0, 4.196, 16.896], [0.024, 11.392, 21.171], [7.99, 1.516, 23.229], [2.02, 2.975, 23.172], [1.996, 4.503, 21.153], [-0.003, 5.653, 17.118], [-0.001, 7.083, 19.208], [2.015, 8.585, 19.165], [1.999, 9.84, 16.976], [0.016, 5.805, 21.189], [0.1, 7.173, 23.126], [2.014, 8.559, 23.206], [2.1, 9.965, 21.297], [3.996, 11.319, 17.143], [3.984, 1.433, 19.249], [5.965, 3.001, 19.157], [5.987, 4.182, 16.928], [3.977, 11.389, 21.199], [3.997, 1.431, 23.133], [5.971, 2.979, 23.19], [5.992, 4.538, 21.192], [3.995, 5.657, 17.073], [3.994, 7.045, 19.179], [5.974, 8.582, 19.1], [5.988, 9.844, 16.923], [3.978, 5.798, 21.18], [3.895, 7.146, 23.13], [5.979, 8.567, 23.181], [5.894, 10.051, 21.148], [0.024, 11.384, 25.301], [0.007, 1.485, 27.407], [2.017, 2.968, 27.443], [2.01, 4.293, 25.309], [0.027, 11.417, 29.519], [7.989, 1.468, 31.629], [2.013, 2.901, 31.416], [1.995, 4.499, 29.464], [0.017, 5.803, 25.289], [0.002, 7.081, 27.487], [2.012, 8.581, 27.447], [2.001, 9.822, 25.221], [0.019, 5.814, 29.471], [0.111, 7.111, 31.436], [2.018, 8.49, 31.422], [2.101, 9.974, 29.573], [3.974, 11.392, 25.298], [3.983, 1.4, 27.493], [5.969, 2.97, 27.449], [5.983, 4.322, 25.312], [3.974, 11.409, 29.48], [3.995, 1.383, 31.45], [5.977, 2.904, 31.404], [5.994, 4.533, 29.476], [3.982, 5.81, 25.291], [3.994, 7.054, 27.489], [5.979, 8.575, 27.451], [5.992, 9.91, 25.315], [3.976, 5.803, 29.482], [3.881, 7.064, 31.467], [5.972, 8.45, 31.404], [5.896, 10.068, 29.482]]}, "run_times": ["r²SCAN+rVV10 relaxation of a strained layer in VASP, 2 runs (4 to 32 atoms): 58 to 1,645 s each on 16 vCPUs (AMD EPYC, Intel Xeon).", "r²SCAN and HSE06 levels of a strained layer in VASP, 2 runs (4 to 32 atoms): 86 to 2,006 s each on 16 vCPUs (AMD EPYC).", "r²SCAN levels of a strained layer, without and with spin–orbit coupling, in VASP, 2 runs (4 to 32 atoms): 33 to 690 s each on 16 vCPUs (AMD EPYC, Intel Xeon).", "r²SCAN relaxation of the superlattice in VASP (128 atoms): 3,717 s on 60 vCPUs (Intel Xeon)."]}